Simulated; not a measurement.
{"formula": "Hf2Cr3Si", "space_group": "P6_3/mmc", "property": "optical response and colour of a metal", "method": {"name": "r²SCAN", "program": "dft", "known_error": "In our tests on 21 metals, its reflectance near 633 nm missed the measured one by 4 percentage points in the median, but by 19 to 28 in copper, TiN and AuAl₂, and in an earlier test by 38 in VN."}, "notes": ["The spectrum is that of independent particles, without local fields or spin–orbit coupling. The free electrons' damping isn't calculated, but taken as 0.1 eV. The transitions between bands are smeared by 0.1 eV, and their lifetimes, which would smooth peaks and dips, are left out.", "A reflectance is a flat surface's at normal incidence, and the colour is that of its mirror reflection in daylight. They and ε are means over polarisations. The film is free-standing and has that mean ε, and the sunlight is AM1.5G. The sphere is far smaller than the wavelength, and a value for a range is a mean over photon energy.", "These are the figures of the magnetic order that is given, and can change much with that order. The plasma energy and colour can be far off if the moments are false. Its magnetic order, with its orbitals, has less symmetry than the structure, and so adds to any difference between polarisations. Domains, or warmth, would average that part out.", "The lowest plasmon is taken as the first energy at which ε₁ rises through zero with an ε₂ under 2, or under 5 if that zero is sharp. The strongest peak of energy loss can lie far higher. Over 8 eV ε₁ often grazes zero, so the plasmon can be many eV wide, and another zero could have counted. Its energy hasn't been tested against measurement.", "The remaining notes are on the crystal's structure and ground state.", "r²SCAN puts the magnetic metals Cr, Fe and Co too low in energy beside many of their compounds, so one that has been made can seem unstable, most of all where that element is among its competing phases.", "r²SCAN can give a metal moments that are too large, or that the real one lacks, and can choose the wrong order."], "caution": "The crystal's structure or ground state is in some doubt; see the notes after the results.", "values": {"unscreened_plasma_energy_of_free_electrons_eV": 2.16, "polarisation_of_plasmon_and_onset": "along c", "lowest_plasmon_eV": 19.23, "interband_onset_eV": null, "reflectance_percent": {"450 nm": 53, "550 nm": 58, "633 nm": 59, "650 nm": 60}, "permittivity_at_633_nm": {"ε1": 0.28, "ε2": 29}, "interband_ε2": {"0.5 eV": 58, "0.75 eV": 53, "1 eV": 50, "1.25 eV": 40, "1.5 eV": 35, "2 eV": 28, "3 eV": 18, "5 eV": 8.7}, "colour_CIELAB": {"L*": 81, "a*": -1, "b*": 4, "C*": 4}, "sunlight_absorbed_by_an_opaque_piece_percent": 40, "daylight_through_a_10_nm_film_percent": 17, "width_of_hyperbolic_range_eV": null, "absorption_of_a_small_sphere_in_water_um2_per_um3": {"400 to 700 nm": 12, "700 to 1350 nm": 3.6}, "mean_interband_ε2_from_800_to_2500_nm": 47}, "structure": {"cell": {"a": 5.03, "c": 8.219}, "sites": [["Hf", "4f", "1/3", "2/3", 0.0646], ["Cr", "6h", 0.8265, 0.653, 0.25], ["Si", "2a", 0, 0, 0]], "relaxed_in": "r²SCAN", "starting_structure": "a calculated one from the Materials Project"}, "ground_state": {"method": "r²SCAN", "program": "dft", "energy_above_hull_meV_per_atom": 171, "magnetic_order": "antiferromagnetic"}, "notes_on_the_results": {"notes": ["The free electrons' plasma energy is 2.16 eV (2.1 across c and 2.2 along c). The plasmon is given for light polarised along c, where the crystal conducts best. That polarisation's ε₁ first rises through zero at 0.27 eV, but with an ε₂ of 127 that is too damped to count as a plasmon. The lowest zero that is sharp, or has little loss, is the plasmon at 19.23 eV.", "For light polarised along c, the ε₂ of the transitions between bands is already over 1 at 0.3 eV, the lowest energy that is looked at, so no onset is given. A clear window, in which it stays under 1 just above the plasmon, is looked for only where the plasmon lies under 5 eV.", "At 633 nm, by axis, ε is 1.7 + 29i across c and −2.6 + 28i along c. Depending on the polarisation, it reflects 59% across c and 60% along c, a contrast of 2 points by the unrounded values.", "The absorption of a small sphere of it in water has no strong, clear peak between 0.5 and 5 eV, but rises to 57 μm² per μm³ by 5 eV. The sphere's plasmon needs ε₁ near −3.5 and a small ε₂.", "From 1.63 eV to 2.14 eV, ε₁ is negative for one polarisation and positive for another, and that is the widest of several such stretches. But to count as hyperbolic it has to be larger in size than ε₂ in both, and no such range is 0.05 eV wide. Within that stretch it comes nearest at 1.89 eV, where ε is 2.8 + 30i across c and −2.7 + 29i along c.", "The order of its spins splits polarisations that the structure makes alike, so its contrast between polarisations and any hyperbolic range may owe something to that order, and aren't given as values.", "The remaining notes are on the crystal's structure and ground state.", "In its magnetic order, a distortion shifts atoms by up to 0.02 Å, which is averaged out in the structure that is given."]}, "run_times": {"this_property": ["r²SCAN single point with independent-particle optics (12 atoms, 500 k-points, 205 bands, k·p interpolation between the k-points, spin-polarised): 6.3 min on 16 vCPUs (Intel Xeon)."]}}